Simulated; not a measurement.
{"formula": "Ca2CuO2F2", "space_group": "I4/mmm", "property": "infrared spectrum", "method": {"name": "PBEsol+U (U = 7 eV on Cu), from the harmonic vibrations at Γ and the Born charges", "program": "dft", "known_error": "In our tests of r²SCAN on 200 measured infrared and Raman lines of 41 crystals, half of the frequencies were within 1.6% and nine in ten within 7%, soft ones worst, but no intensity was compared with a measurement; none of those tests was on a magnet or was in PBEsol+U."}, "notes": ["Only a few kinds of bond are examined in naming a mode's motion, so it may also stretch others.", "The magnetic order has less symmetry than the atoms, and the modes are averaged over its domains, so any splitting that it causes is left out.", "The lines are at their harmonic, transverse frequencies. Stability away from Γ wasn't calculated. Intensities are areas, averaged over directions and for a mole of the formula as it's written. A relative one has the largest as 100, and is null where symmetry forbids the line. Brackets give the direction of the field that is absorbed. Only the main shares of the kinetic energy are given.", "The remaining notes are on the crystal's structure and ground state.", "r²SCAN can choose the wrong magnetic order, or give one to a crystal that really has none."], "caution": "The crystal's structure or ground state is in some doubt; see the notes after the results.", "structure": {"cell": {"a": 3.839, "c": 11.778}, "sites": [["Ca", "4e", 0, 0, 0.365], ["Cu", "2a", 0, 0, 0], ["O", "4c", 0, 0.5, 0], ["F", "4d", 0, 0.5, 0.25]], "relaxed_in": "r²SCAN", "starting_structure": "a calculated one, made by putting other elements into a structure from the Materials Project or the Crystallography Open Database and relaxing it with the learned potential PET-OMat"}, "values": {"infrared_active_lines": 7, "strongest_line_cm-1": 602, "its_intensity_km_per_mol": 1340, "total_intensity_km_per_mol": 3409, "highest_polar_longitudinal_frequency_cm-1": 659, "lines": [{"frequency_cm-1": 143, "symmetry": "Eu (⊥ c)", "relative_intensity": 0, "raman_active": false, "kinetic_energy": "F 38%, Cu 36%"}, {"frequency_cm-1": 144, "symmetry": "A2u (∥ c)", "relative_intensity": 0, "raman_active": false, "kinetic_energy": "Cu 67%, Ca 26%"}, {"frequency_cm-1": 174, "symmetry": "Eg", "relative_intensity": null, "raman_active": true, "kinetic_energy": "Ca 97%"}, {"frequency_cm-1": 229, "symmetry": "B2u", "relative_intensity": null, "raman_active": false, "kinetic_energy": "O 100%"}, {"frequency_cm-1": 233, "symmetry": "A2u (∥ c)", "relative_intensity": 54, "raman_active": false, "kinetic_energy": "Ca 36%, F 35%, O 26%"}, {"frequency_cm-1": 237, "symmetry": "B1g", "relative_intensity": null, "raman_active": true, "kinetic_energy": "F 100%"}, {"frequency_cm-1": 240, "symmetry": "Eu (⊥ c)", "relative_intensity": 70, "raman_active": false, "kinetic_energy": "Ca 50%, F 44%"}, {"frequency_cm-1": 305, "symmetry": "Eu (⊥ c)", "relative_intensity": 29, "raman_active": false, "kinetic_energy": "O 83%, Cu 17%"}, {"frequency_cm-1": 324, "symmetry": "Eg", "relative_intensity": null, "raman_active": true, "kinetic_energy": "F 97%"}, {"frequency_cm-1": 332, "symmetry": "A1g", "relative_intensity": null, "raman_active": true, "kinetic_energy": "Ca 100%"}, {"frequency_cm-1": 383, "symmetry": "A2u (∥ c)", "relative_intensity": 0, "raman_active": false, "kinetic_energy": "O 58%, F 40%"}, {"frequency_cm-1": 602, "symmetry": "Eu (⊥ c)", "relative_intensity": 100, "raman_active": false, "kinetic_energy": "O 85%", "motion": "stretches Cu–O"}]}, "ground_state": {"method": "r²SCAN", "program": "dft", "energy_above_hull_meV_per_atom": 13, "magnetic_order": "antiferromagnetic"}, "notes_on_the_results": {"notes": ["In r²SCAN the gap is under 0.3 eV, so the crystal was relaxed again in PBEsol+U, with a U of 7 eV on Cu. These results are for that crystal, and the structure that is given is the one from which it began. The new cell is 0.6% smaller, and its gap on the k-mesh is 0.60 eV.", "By symmetry, the optical modes are A1g + B1g + 2Eg, seen in Raman spectra alone; 3A2u + 4Eu, seen in infrared spectra alone; and B2u, seen in neither.", "The Born charges, as means over directions and each element's atoms, are 2.41 for Ca, 1.87 for Cu, −2.05 for O and −1.30 for F. A line's dipole needn't follow from the mean Born charges, since their principal values run from 0.31 to 2.64 for Cu and from −3.26 to −1.22 for O.", "The remaining notes are on the crystal's structure and ground state.", "Without a U, the gap in r²SCAN of a compound with moments on an open d shell can be several times too narrow."]}, "run_times": {"this_property": ["PBEsol+U single point, 6 runs (14 atoms, spin-polarised): from 7 s (36 k-points, light settings) to 25 s (288 k-points) on 4 vCPUs (Intel Xeon), summing to 86 s.", "PBEsol+U search for the lowest filling of the orbitals, 2 runs (14 atoms, 3×3×3 k-mesh, spin-polarised, light settings): 6 to 9 s each on 4 vCPUs (Intel Xeon).", "PBEsol+U relaxation (14 atoms, 120 k-points, spin-polarised, 5 steps): 13 s on 16 vCPUs (Intel Xeon).", "PBEsol+U single point with band energies, 2 runs (14 atoms, 300 k-points, spin-polarised): 10 s (bands at 25 k-points) and 32 s (bands at 135 k-points) on 16 vCPUs (Intel Xeon).", "PBEsol+U DFPT Γ-point phonons, permittivity and Born charges with their ground state (14 atoms, 96 k-points, further k-points of its own for the field's response, spin-polarised): 81 s on 16 vCPUs (Intel Xeon).", "Together these used 43 vCPU-minutes."]}}